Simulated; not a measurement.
{"formula": "RbPb3Cl7", "space_group": "C2/m", "property": "effective masses", "method": {"name": "r²SCAN+rVV10 without spin–orbit coupling or phonons, as the bare bands' conductivity masses, averaged over each edge's carriers at 300 K", "program": "The DFT code and BoltzTraP2 26.3.1", "known_error": "Without spin–orbit coupling, masses in compounds of Tl, Pb, Bi, Po or At can be far off, and in our tests on two lead chalcogenides were about four times the measured ones or more."}, "notes": ["A carrier's mass is the harmonic mean over directions.", "The distance to the next band is the least at one k-point, among the states within 0.1 eV of the edge.", "Spin–orbit coupling on its heavy atoms can change the masses markedly.", "Coordinates of k are in the reciprocal axes of the conventional cell.", "The remaining notes are on the crystal's structure and ground state.", "Without spin–orbit coupling, the gap in r²SCAN+rVV10 of a halide of Tl or Pb is typically about 10% too narrow.", "With spin–orbit coupling a gap in r²SCAN+rVV10 is usually too narrow, so it needn't be nearer the real one than the gap without."], "values": {"electron_mass_mₑ": 0.57, "electron_masses_by_direction_mₑ": {"at 17° from the normal to the bc plane": 0.35, "along b": 0.53, "at 17° from c": 1.9}, "electron_density_of_states_mass_mₑ": 1.0, "effective_density_of_conduction_states_at_300_K_per_cm3": 2.7e+19, "conduction_bottom_at": "near k = (0.01, 0.43, 0.47)", "distance_to_the_next_conduction_band_eV": 0.64, "hole_mass_mₑ": 1.7, "hole_masses_by_direction_mₑ": {"along b": 1.1, "at 7° from [101]": 1.4, "at 7° from [10−1]": 4.8}, "hole_density_of_states_mass_mₑ": 3.5, "effective_density_of_valence_states_at_300_K_per_cm3": 1.6e+20, "valence_top_at": "near k = (0.05, 0.82, −0.03)", "distance_to_the_next_valence_band_eV": 0.04}, "structure": {"cell": {"a": 9.034, "b": 10.609, "c": 7.088, "beta": 107.45}, "sites": [["Rb", "2a", 0, 0, 0], ["Pb", "2b", 0, 0.5, 0], ["Pb", "4h", 0, 0.2698, 0.5], ["Cl", "2c", 0, 0, 0.5], ["Cl", "4i", 0.3454, 0, 0.2953], ["Cl", "8j", 0.1785, 0.2921, 0.2194]], "relaxed_in": "r²SCAN+rVV10", "starting_structure": "a calculated one from the Alexandria database"}, "ground_state": {"method": "r²SCAN+rVV10", "program": "dft", "energy_above_hull_meV_per_atom": 64, "magnetic_order": "none"}, "run_times": {"this_property": ["r²SCAN+rVV10 single point with band energies, 6 runs (11 atoms, 36 k-points): from 7 s (bands at 52 k-points) to 23 s (bands at 320 k-points) on 16 vCPUs, summing to 96 s.", "r²SCAN+rVV10 single point with band energies (11 atoms, 36 k-points, bands at 2 k-points): 10 s on 4 vCPUs (Intel Xeon).", "BoltzTraP2, band interpolation and Boltzmann transport (11 atoms, 4 bands, 805 irreducible k-points): 24 s on 4 vCPUs (AMD EPYC).", "Together these used 28 vCPU-minutes."]}}